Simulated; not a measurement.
{"formula": "Rh2CoGa", "space_group": "P4/mmm", "property": "magnetic ground state among collinear orders", "method": {"name": "r²SCAN", "program": "dft", "known_error": "On metals of V to Ni other than oxides and halides in our tests, it told rightly whether a magnet has a net moment or is an antiferromagnet in 82 of 96, made strong magnets' net moments 14% too large on average, and gave moments to 13 of 22 that have no magnetic order. Its competing phases and elements may have used any of our builds. Put on one zero, their energies agreed within 0.13 meV per atom in nine of ten, but about one magnetic run in fifty ended in another state."}, "notes": ["The moments are spins alone, and a site's is that within a sphere whose radius is about 0.4 of its atom's shortest bond.", "Moments that are too large can reverse the polarisation's sign, as they do in iron.", "r²SCAN puts the magnetic metals Cr, Fe and Co too low in energy beside many of their compounds, so one that has been made can seem unstable, most of all where that element is among its competing phases.", "In our tests r²SCAN made most magnetic metals' net moments too large, a few by over half. A weak moment can be several times too large, and even a large one may not be real."], "caution": "Some of these results are doubtful; see the notes after them.", "values": {"magnetic_order": "ferromagnetic", "kind_of_order_is_decided_in_this_method": true, "net_moment_μB_per_formula_unit": 3.2, "magnetisation_T": 0.7, "site_moments_μB": {"Rh": 0.49, "Co": 2.32}, "spin_polarisation_at_fermi_level_percent": -72, "list_of_orders": [{"order": "parallel spins", "energy_meV_per_magnetic_atom": 0}, {"order": "spins opposed in none of the Co–Co pairs at 2.99 Å and 1/4 at 4.21 Å", "energy_meV_per_magnetic_atom": 49}, {"order": "spins opposed in all of the Co–Co pairs at 2.99 Å and all at 4.21 Å", "energy_meV_per_magnetic_atom": 90}, {"order": "spins opposed in none of the Co–Co pairs at 2.99 Å and half at 4.21 Å", "energy_meV_per_magnetic_atom": 103}]}, "structure": {"cell": {"a": 4.214, "c": 2.992}, "sites": [["Rh", "2e", 0, 0.5, 0.5], ["Co", "1a", 0, 0, 0], ["Ga", "1c", 0.5, 0.5, 0]], "relaxed_in": "r²SCAN", "starting_structure": "a calculated one from the Alexandria database"}, "ground_state": {"method": "r²SCAN", "program": "dft", "energy_above_hull_meV_per_atom": 5}, "notes_on_the_results": {"notes": ["By their coarse meshes of k-points, the list's energies can be several meV off.", "The polarisation is averaged over about 0.1 eV, and is negative since it favours the minority spin.", "This is the lowest state found from 12 collinear starts. The list's distances and energies, per Co, are from rougher runs with fewer k-points, on the structure relaxed from parallel spins. With the two compared states relaxed and with the full k-points, the best other state of short period (spins opposed in all of the pairs at 2.99 Å and all at 4.21 Å) lies 90 meV per Co higher. An order that turns over less often, as with two layers up and two down, or unevenly, as with one spin in four, lies closer to parallel spins, at +49 meV per Co in the rougher runs, but isn't counted as the best other state. The list leaves out further states, from +170 up."]}}